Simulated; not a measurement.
{"formula": "Ba6Pt2N", "space_group": "P2_1/c", "property": "Bader charges", "method": {"name": "r²SCAN, with Bader's analysis of the density", "program": "our DFT code", "known_error": "In our tests on over 100 crystals, our DFT code's and VASP's mean charges of an element differed by 0.01 e in the median, and by about 0.3 e at most, in perchlorates, where our DFT code's match a calculation with all the electrons."}, "notes": ["Sites are numbered by element in the order of the structure's list, and are given only where an element's atoms differ by 0.05 e or more.", "A Bader charge is not an oxidation state: in a salt it's usually smaller, and in an alloy it also counts how the atoms share the space.", "Our own script averages the atoms' charges, and gives any maximum of the density on a bond between two like atoms of a non-metal or metalloid to those atoms.", "Electrons between the atoms, as in an electride, count as an atom's unless the density has a maximum there.", "The values leave out spin–orbit coupling."], "structure": {"cell": {"a": 7.45, "b": 8.319, "c": 12.952, "beta": 124.79}, "sites": [["Ba", "4e", 0.1031, 0.0486, 0.2343], ["Ba", "4e", 0.2195, 0.701, 0.0652], ["Ba", "4e", 0.3667, 0.1547, 0.0667], ["Pt", "4e", 0.2915, 0.1078, 0.7515], ["N", "2a", 0, 0, 0]], "relaxed_in": "r²SCAN", "starting_structure": "a calculated one from the Alexandria database"}, "values": {"mean_charges_e": {"Ba": 0.96, "Pt": -1.97, "N": -1.83}, "charges_of_unlike_sites_e": {"Ba1": 0.9, "Ba2": 0.94, "Ba3": 1.04}, "mean_basin_volumes_Å3": {"Ba": 36.3, "Pt": 46.4, "N": 19.3}}, "ground_state": {"method": "r²SCAN", "program": "our DFT code", "energy_above_hull_meV_per_atom": 73, "magnetic_order": "none"}, "run_times": {"this_property": ["Our DFT code, r²SCAN single point with Bader charges (18 atoms, 140 k-points): 18 s on 16 vCPUs (AMD EPYC)."]}}